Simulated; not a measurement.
{"formula": "BaAg2In3", "space_group": "Cmcm", "property": "electric field gradients and quadrupole couplings", "method": {"name": "r²SCAN", "program": "dft", "known_error": "In our tests on 74 crystals, 83 quadrupole couplings of various elements lay typically 10% from the measured ones, and within 25% four times in five, though small ones can be far off."}, "notes": ["The gradients are for atoms at rest. Vzz is the tensor's principal value of largest size. A coupling is the size of eQVzz/h, for the isotope's tabulated quadrupole moment Q (Stone, IAEA, INDC(NDS)-0833, 2021). A site's number counts its element's sites in the structure's order.", "Spin–orbit coupling is left out, which can move the gradients at and beside In. In our tests it moved some heavy elements' by next to nothing, and Bi's in Bi₂Se₃ by over half."], "caution": "Some of these results are doubtful; see the notes after them.", "structure": {"cell": {"a": 11.668, "b": 9.395, "c": 5.732}, "sites": [["Ba", "4c", 0, 0.1709, 0.25], ["Ag", "8e", 0.2829, 0, 0], ["In", "4c", 0, 0.5659, 0.25], ["In", "8g", 0.1884, 0.7734, 0.25]], "relaxed_in": "r²SCAN", "starting_structure": "a calculated one from the Alexandria database"}, "values": {"sites": {"Ba": {"Vzz_1e21_V_per_m2": 5.33, "asymmetry": 0.92, "isotope": "137Ba", "quadrupole_coupling_size_MHz": 30.4, "highest_NQR_line_MHz": 17.2}, "Ag": {"Vzz_1e21_V_per_m2": 3.4, "asymmetry": 0.65}, "In1": {"Vzz_1e21_V_per_m2": -1.91, "asymmetry": 0.73, "Vzz_axis": "along a", "isotope": "115In", "quadrupole_coupling_size_MHz": 35.6, "highest_NQR_line_MHz": 5.66}, "In2": {"Vzz_1e21_V_per_m2": -8.49, "asymmetry": 0.79, "Vzz_axis": "at 31° to its shortest bond (to Ag)", "isotope": "115In", "quadrupole_coupling_size_MHz": 158, "highest_NQR_line_MHz": 25.0}}}, "ground_state": {"method": "r²SCAN", "program": "dft", "energy_above_hull_meV_per_atom": 40, "magnetic_order": "none"}, "notes_on_the_results": {"notes": ["By Löwdin's projections, In1's p orbital along the axis of Vzz holds 0.82 electrons, and the two across it 0.75 each on average; In2's p orbital along the axis of Vzz holds 0.90 electrons, and the two across it 0.73 each on average. These counts move charge from anions to cations, so they compare only between sites with like neighbours, and to about 0.03 electron. In our tests an imbalance of under 0.2 electron followed the gradient poorly.", "At Ba and Ag, a coarser mesh of k-points may change the gradient by up to a quarter, or by 0.04 × 10²¹ V/m² where it is small.", "Where the asymmetry is near 1, Vzz's sign and axis say little."]}, "run_times": {"this_property": ["r²SCAN single point with electric field gradients, 2 runs (12 atoms): 10 s (288 k-points) and 31 s (588 k-points) on 16 vCPUs (Intel Xeon).", "r²SCAN single point (12 atoms, 288 k-points): 12 s on 16 vCPUs (AMD EPYC).", "Together these used 14 vCPU-minutes."]}}